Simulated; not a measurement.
{"formula": "SrCaAgGe", "space_group": "F-43m", "property": "Bader charges", "method": {"name": "r²SCAN, with Bader's analysis of the density", "program": "our DFT code", "known_error": "In our tests on over 100 crystals, our DFT code's and VASP's mean charges of an element differed by 0.01 e in the median, and by about 0.3 e at most, in perchlorates, where our DFT code's match a calculation with all the electrons."}, "notes": ["A Bader charge is not an oxidation state: in a salt it's usually smaller, and in an alloy it also counts how the atoms share the space.", "Our own script averages the atoms' charges, and gives any maximum of the density on a bond between two like atoms of a non-metal or metalloid to those atoms.", "Electrons between the atoms, as in an electride, count as an atom's unless the density has a maximum there."], "structure": {"cell": {"a": 7.491}, "sites": [["Sr", "4a", 0, 0, 0], ["Ca", "4b", 0.5, 0.5, 0.5], ["Ag", "4c", 0.25, 0.25, 0.25], ["Ge", "4d", 0.75, 0.75, 0.75]], "relaxed_in": "r²SCAN", "starting_structure": "a calculated one from the Alexandria database"}, "values": {"mean_charges_e": {"Sr": 1.31, "Ca": 1.36, "Ag": -0.93, "Ge": -1.73}, "mean_basin_volumes_Å3": {"Sr": 19.4, "Ca": 15.3, "Ag": 31.9, "Ge": 38.5}}, "ground_state": {"method": "r²SCAN", "program": "our DFT code", "energy_above_hull_meV_per_atom": 102, "magnetic_order": "none"}, "run_times": {"this_property": ["Our DFT code, r²SCAN single point with Bader charges (4 atoms, 2,000 k-points): 11 s on 4 vCPUs (AMD EPYC)."]}}